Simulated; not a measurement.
{"formula": "MgTiPt14", "space_group": "P4/mmm", "property": "orbital make-up of the electronic states", "method": {"name": "r²SCAN, with Löwdin's projections of the states", "program": "our DFT code", "known_error": "In our tests on 61 crystals, our DFT code and VASP agreed within 0.05 eV on a centre and 1 point on a share nine times in ten, but another choice of orbitals often changes a share by 10 to 60% of itself, and typically moves a centre by 0.1 eV, or by 0.3 for an early metal's d and 0.7 for a metal's p."}, "notes": ["Our DFT code projects the states on free atoms' orbitals, made orthogonal by Löwdin's method, and our own script averages over energy, so counts and shares are approximate.", "A shell's centre is the mean energy of the middle 80% of its filled states, over all its element's atoms, and its marks are the means around their 10% and 90% points. Its count includes its share of the bonds, so a formally empty shell has one too.", "Energies are from the Fermi level, and states are counted down to −12 eV, or −17 for Ti 3d. A shell may have gaps between its marks, so its centre is a mean and needn't be a level. Weight in a distant band can pull a mark far out, and the centre too.", "Densities of states are of both spins, and are converged to about 5%, except beside narrow peaks and in dips. Those at the Fermi level are averaged over about 0.1 eV, so beside a steep edge they take in its tail.", "The rest of the states lies in shells that aren't named, such as most elements' outer s, or in no orbital, as between the atoms. Most metals' empty p shells aren't projected on, so their neighbours' counts and shares take in part of that weight.", "These states are calculated without spin–orbit coupling, which would split Pt 5d."], "structure": {"cell": {"a": 5.53, "c": 7.947}, "sites": [["Mg", "1a", 0, 0, 0], ["Ti", "1c", 0.5, 0.5, 0], ["Pt", "1b", 0, 0, 0.5], ["Pt", "1d", 0.5, 0.5, 0.5], ["Pt", "2e", 0, 0.5, 0.5], ["Pt", "2f", 0, 0.5, 0], ["Pt", "8r", 0.2519, 0.2519, 0.2439]], "relaxed_in": "r²SCAN", "starting_structure": "a calculated one from the Alexandria database"}, "values": {"filled_shells": {"Ti 3d": {"electrons_per_atom": 2.7, "centre_eV": -2.97, "lower_mark_eV": -6.0, "upper_mark_eV": -0.6}, "Pt 5d": {"electrons_per_atom": 9.0, "centre_eV": -3.44, "lower_mark_eV": -6.0, "upper_mark_eV": -0.8}}, "states_at_the_fermi_level_per_eV_per_atom": 1.05, "mean_states_per_eV_per_atom_in_ranges_from_the_fermi_level": {"−1.5 to 0 eV": 1.07, "−0.3 to 0 eV": 1.13, "0 to 0.3 eV": 0.87, "0 to 1.5 eV": 0.54}, "shares_at_the_fermi_level_percent": {"Pt 5d": 89, "Ti 3d": 3, "the rest": 8}, "states_at_the_fermi_level_per_eV_per_atom_of_its_element": {"Ti 3d": 0.51, "Pt 5d": 1.07}}, "ground_state": {"method": "r²SCAN", "program": "our DFT code", "energy_above_hull_meV_per_atom": 40, "magnetic_order": "none"}, "notes_on_the_results": {"notes": ["Within 1.5 eV of the Fermi level the density of states, per eV and atom and averaged over about 0.1 eV, is highest (1.26) at −0.30 eV. Within 1.5 eV of the Fermi level it is lowest (0.27) at +0.80 eV."]}, "run_times": {"this_property": ["Our DFT code, r²SCAN single point with density of states (16 atoms, 245 k-points, 1,296-point k-mesh for the density of states): 36 s on 16 vCPUs (Intel Xeon)."]}}